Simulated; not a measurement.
{"formula": "SrPbU2O8", "space_group": "R-3m", "property": "relaxed structure and formation energy", "method": {"name": "r²SCAN", "program": "dft", "known_error": "On compounds of Pa to Cm in our tests, with or without rVV10, it missed over 50 measured formation enthalpies by 0.07 to 0.08 eV per atom and 147 volumes by 2.2% on average. Its competing phases and elements may have used any of our builds. Put on one zero, their energies agreed within 0.13 meV per atom in nine of ten, but about one magnetic run in fifty ended in another state."}, "notes": ["A learned potential took the relaxation's first steps, and DFT finished it. No distortion of lower symmetry was looked for, except any that an order of spins or orbitals brings, so the crystal may be unstable against one.", "The values with spin–orbit coupling rest on a further run, with no atom moved. All the others leave it out. With Pa to Cm we haven't tested the coupling's effect on the formation energy against measurement, and it can differ much between functionals and between programs.", "The hull is built from a list of measured and predicted phases of these elements, in the same method. Most of those were relaxed by a learned potential and then loosely by DFT, which in a few left the potential's cell as it was.", "In our tests the cohesive energies of Th to Cm missed by up to 1 eV per atom.", "Without spin–orbit coupling, which lowers free atoms of Tl, Pb, Bi and Po, the cohesive energy is too high.", "A label such as O1 counts that element's sites, in the structure's order.", "The formation energy is relative to fcc Sr (ferromagnetic in r²SCAN, unlike the real metal; the moments lower that metal by about 8 meV per Sr atom), fcc Pb, α-U and O₂ molecules.", "Our list of phases has no other structure of this formula, so none was compared.", "Uranium has no stable isotope, so this crystal is radioactive.", "Where empty 5f levels set the gap, that in r²SCAN can be far narrower than a hybrid functional's, and we haven't tested it against measurement.", "With spin–orbit coupling a gap in r²SCAN is usually too narrow, so it needn't be nearer the real one than the gap without."], "values": {"formation_energy_eV_per_atom": -3.052, "energy_above_hull_meV_per_atom": 9, "cohesive_energy_eV_per_atom": 6.24, "band_gap_eV": 1.98, "gap_is_direct": false, "least_direct_gap_eV": 2.22, "density_g_per_cm3": 8.95, "volume_Å3_per_atom": 13.9, "magnetic_order": "none", "formation_energy_with_spin_orbit_eV_per_atom": -3.056, "band_gap_with_spin_orbit_eV": 1.78, "least_direct_gap_with_spin_orbit_eV": 1.92, "dimensions_of_bonding": 3, "is_polar": false, "nearest_neighbours_Å": {"U–O": 1.97, "Sr–O": 2.53, "Pb–O": 2.56}, "neighbours": {"Sr": "8 O (6 at 2.53 and 2 at 2.60 Å)", "Pb": "8 O (6 at 2.56 and 2 at 2.68 Å)", "U": "8 O (1 at 1.97, 1 at 1.98 and 6 at 2.32 Å, the nearest two 180° apart) [distorted UO₈ cube]", "O1": "3 U at 2.32 Å and 1 Sr at 2.60 Å", "O2": "1 U at 1.98 Å and 3 Pb at 2.56 Å", "O3": "1 U at 1.97 Å and 3 Sr at 2.53 Å", "O4": "3 U at 2.32 Å and 1 Pb at 2.68 Å"}, "shortest_distances_of_other_pairs_Å": {"Sr–U": 3.83, "Pb–U": 3.9, "Sr–Sr": 3.92, "Pb–Pb": 3.92, "U–U": 3.92}, "lowest_mixture_of_other_formulas": [{"formula": "PbUO4", "space_group": "Pbcm", "share_of_atoms": 0.5, "formation_energy_eV_per_atom": -2.671, "structure_is_from": "the Materials Project"}, {"formula": "SrUO4", "space_group": "R-3m", "share_of_atoms": 0.5, "formation_energy_eV_per_atom": -3.451, "structure_is_from": "the Materials Project"}], "energy_above_that_mixture_meV_per_atom": 9}, "structure": {"cell": {"a": 3.919, "c": 37.612}, "sites": [["Sr", "3a", 0, 0, 0], ["Pb", "3b", 0, 0, 0.5], ["U", "6c", 0, 0, 0.251], ["O", "6c", 0, 0, 0.0692], ["O", "6c", 0, 0, 0.1983], ["O", "6c", 0, 0, 0.3035], ["O", "6c", 0, 0, 0.4287]], "relaxed_in": "r²SCAN", "before_relaxation": {"source": "a calculated one, made by putting other elements into a structure from the Materials Project or the Crystallography Open Database and relaxing it with the learned potential PET-OMat", "space_group": "R-3m", "cell": {"a": 3.94, "c": 38.051}, "sites": [["Sr", "3a", 0, 0, 0], ["Pb", "3b", 0, 0, 0.5], ["U", "6c", 0, 0, 0.2511], ["O", "6c", 0, 0, 0.0694], ["O", "6c", 0, 0, 0.1984], ["O", "6c", 0, 0, 0.3034], ["O", "6c", 0, 0, 0.4282]]}}, "notes_on_the_results": {"notes": ["Through its 8 O, Sr shares edges with 6 Sr and 6 U. Through its 8 O, Pb shares edges with 6 Pb and 6 U. Through its 8 O, U shares edges with 3 Sr, 3 Pb and 6 U.", "No moments survive from a start with parallel spins.", "The band gap is indirect, from a point near k = (0.34, 0.34, 0) to the zone-boundary point k = (0.5, 0, 0.5). The least direct gap lies at a point near k = (0.31, 0.32, 0.83). Here k is in the reciprocal axes of the conventional cell."]}, "run_times": {"relaxation_and_ground_state": ["r²SCAN single point, 3 runs (12 atoms): from 6 s (49 k-points) to 17 s (100 k-points, spin-polarised) on 4 vCPUs (Intel Xeon), summing to 31 s.", "r²SCAN relaxation (12 atoms, 100 k-points, 7 steps): 26 s on 4 vCPUs (AMD EPYC).", "r²SCAN single point with band energies, 3 runs (12 atoms, 64 k-points): from 7 s (bands at 49 k-points) to 12 s (bands at 15 k-points) on 4 vCPUs, summing to 26 s.", "r²SCAN+SOC single point with band energies, 2 runs (12 atoms, 49 k-points): 4 s (bands at 11 k-points) and 5 s (with a search for the band edges over many further k-points) on 16 vCPUs (AMD EPYC).", "Together these used 7.9 vCPU-minutes."]}}